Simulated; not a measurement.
{"formula": "Rb3HgMn2Br9", "space_group": "P-3m1", "property": "effective masses", "method": {"name": "r²SCAN+U+rVV10 without spin–orbit coupling or phonons, as the bare bands' conductivity masses, averaged over each edge's carriers at 300 K", "program": "The DFT code and BoltzTraP2 26.3.1", "known_error": "We have no test on magnets, whose masses depend strongly on the functional and the U."}, "notes": ["A carrier's mass is the harmonic mean over directions.", "The distance to the next band is the least at one k-point, among the states within 0.1 eV of the edge.", "Spin–orbit coupling on its heavy atoms can change the masses markedly.", "The moments are held in their order, which a real crystal may have lost at 300 K. Another order, even of nearly the same energy, can halve or double a heavy mass.", "These masses can depend strongly on the U, and with the same U two codes differed by a quarter in one of our tests. Real carriers in such a crystal may hop as small polarons, which are left out.", "The remaining notes are on the crystal's structure and ground state.", "In our tests on five chlorides and bromides, the gap in r²SCAN with a U was up to 1.5 eV too narrow.", "r²SCAN+U+rVV10 can choose the wrong magnetic order, or give one to a crystal that really has none."], "values": {"electron_mass_mₑ": 0.25, "electron_masses_by_direction_mₑ": {"in the ab plane": 0.24, "along c": 0.3}, "electron_density_of_states_mass_mₑ": 0.25, "effective_density_of_conduction_states_at_300_K_per_cm3": 3.1e+18, "conduction_bottom_at": "Γ", "distance_to_the_next_conduction_band_of_its_spin_eV": 2.67, "hole_mass_mₑ": 1.8, "hole_masses_by_direction_mₑ": {"in the ab plane": 1.6, "along c": 2.4}, "hole_density_of_states_mass_mₑ": 5.8, "effective_density_of_valence_states_at_300_K_per_cm3": 3.5e+20, "valence_top_at": "K", "distance_to_the_next_valence_band_of_its_spin_eV": 0.0}, "structure": {"cell": {"a": 7.623, "c": 9.347}, "sites": [["Rb", "1a", 0, 0, 0], ["Rb", "2d", "1/3", "2/3", 0.3352], ["Hg", "1b", 0, 0, 0.5], ["Mn", "2d", "1/3", "2/3", 0.8394], ["Br", "3e", 0.5, 0, 0], ["Br", "6i", 0.1704, 0.8296, 0.6726]], "relaxed_in": "r²SCAN+U+rVV10 (U = 1.7 eV on Mn)", "starting_structure": "a calculated one from the Alexandria database"}, "ground_state": {"method": "r²SCAN+U+rVV10", "program": "dft", "energy_above_hull_meV_per_atom": 38, "magnetic_order": "antiferromagnetic"}, "run_times": {"this_property": ["r²SCAN+U+rVV10 single point with band energies, 6 runs (15 atoms, 100 k-points, spin-polarised): from 34 s (bands at 24 k-points) to 1.9 min (bands at 320 k-points) on 16 vCPUs (Intel Xeon), summing to 7.8 min.", "BoltzTraP2, band interpolation and Boltzmann transport (15 atoms, 12 bands, 460 irreducible k-points): 9 s on 4 vCPUs (AMD EPYC).", "Together these used 2.1 vCPU-hours."]}}